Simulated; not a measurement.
{"film": "amorphous InGaZnO₄ (cooled at 3 K/ps)", "defect": "none", "method": "Plane-wave PAW DFT in VASP 6.6.1, with the potentials In_d, Ga_d_GW, Zn, O and H, at 450 eV, in a periodic amorphous cell of about 72 metal atoms, made self-consistent at the one k-point (¼, ¼, ¼). Each run begins with a rough one in PBEsol, which in a charged cell gives a BRMIX warning, as it starts from neutral atoms. Every run is a single point at a structure that r²SCAN relaxed in our DFT code, in a cell that a learned potential had quenched. The O K edge is the absorption of X-rays by one O's 1s electron, in the dipole approximation, as the mean of three polarisations. The cell is made self-consistent, without spin, with a whole 1s electron or half of one taken from that O and from the cell, in the meta-GGA r²SCAN or LAK. With that density held, the empty levels are found at four special k-points. A line's energy is its level, plus the cost in total energy of the whole hole in the same functional, plus one constant for each method, which puts crystalline ZnO's highest peak at 537.6 eV, the median of seven published spectra, which span 1.1 eV. Lines are Gaussians, 1 eV wide at half height, and there are no vibrations or excitations of a second electron. Everything is for 528 to 548 eV. The edge is where the cross-section first reaches 0.25 Mb, the mean energy is weighted by it, and a peak is a maximum that stands out by 3% of the highest. An initial-state shift is the depth of r²SCAN's 1s level with no hole, less the mean in the perfect cell. The O were drawn at random. In, Ga and Zn count as bonded to O within 2.65, 2.35 and 2.5 Å, and to H within 2.45, 2.2 and 2.25, and H to O within 1.3.", "film's_making": "The film is modelled by 8 cubic, periodic and stoichiometric cells of 168 atoms, with no surface and no hydrogen of their own. A learned potential cooled each from a melt, at 3 K/ps from 1,900 to 700 K, at no pressure. r²SCAN relaxed the cells to zero pressure, though a cube keeps a shear stress of about 1 GPa, and aged them: it put a vacancy (neutral, and +2) or a proton at each O, or a hydride beside each metal atom, relaxed, undid that and relaxed again, and kept any form that was over 0.04 eV lower with no O–O or metal–metal bond. A wider search can still find lower ones. A sputtered or ALD film isn't made so, and its structure may differ.", "known_errors": "At three sites in r²SCAN with a whole hole, a 3×3×3 mesh in place of the four k-points changed the cross-section by 1% on average, and moved the edge and peaks by at most 0.1 eV, though a faint peak can come or go. No larger cell was tried, and no second code has repeated a spectrum.", "lab_check": "Six measured peaks of crystalline β-Ga₂O₃, In₂O₃ and Mg(OH)₂ were compared with our nearest ones. On the scale that we had fixed beforehand, from the highest peaks of ZnO and MgO, r²SCAN's with a whole hole were 1.0 eV off on average, or 30% of the peaks' spacing, which misses our bar of 15%. That matched different peaks of MgO, so after seeing the spectra we set the scale here on ZnO alone. On it the miss is 0.5 eV (15%) with a whole hole in either functional, which is no fresh test. Half a hole does as well on the oxides, but gives no separate first peak in the hydroxide. The heights weren't checked, and we found no measured spectrum of a film like these or of a defect.", "series": "O K edges: perfect cells of amorphous InGaZnO₄ (cooled at 3 K/ps)", "cell": {"name": "cell 3", "atoms": "In24 Ga24 Zn24 O96", "side_Å": 12.85, "film's_density_g/cm³": 5.88}, "atoms": [{"O": "atom 79", "neighbours_(and_how_many_O_each_metal_has)": "Ga at 1.87 Å (4 O), In at 2.17 Å (5 O), In at 2.20 Å (5 O), Zn at 2.36 Å (4 O)", "initial-state_shift_in_r²SCAN_eV": -0.03, "cross-section_in_Mb_at_every_0.5_eV_from_528_eV": {"r²SCAN, whole hole": "0.00 0.00 0.00 0.00 0.00 0.00 0.03 0.10 0.25 0.49 0.76 1.00 1.08 0.98 0.89 0.91 0.87 0.81 0.76 0.70 0.70 0.75 0.72 0.61 0.52 0.45 0.39 0.36 0.35 0.36 0.37 0.35 0.34 0.37 0.39 0.36 0.34 0.35 0.34 0.33 0.34"}, "peaks_in_eV_(and_Mb)": {"r²SCAN, whole hole": "533.9 (1.08), 538.6 (0.76), 544.9 (0.39)", "r²SCAN, half a hole": "536.4 (1.06), 538.5 (1.00), 544.6 (0.46)", "LAK, whole hole": "533.9 (1.07), 538.6 (0.74), 544.8 (0.39)"}, "edge_eV": {"r²SCAN, whole hole": 531.99, "r²SCAN, half a hole": 531.91, "LAK, whole hole": 531.96}, "mean_energy_eV": {"r²SCAN, whole hole": 538.37, "r²SCAN, half a hole": 538.68, "LAK, whole hole": 538.34}}, {"O": "atom 103", "neighbours_(and_how_many_O_each_metal_has)": "Ga at 1.84 Å (4 O), Zn at 1.99 Å (4 O), Zn at 2.05 Å (4 O), Zn at 2.10 Å (4 O)", "initial-state_shift_in_r²SCAN_eV": 0.35, "cross-section_in_Mb_at_every_0.5_eV_from_528_eV": {"r²SCAN, whole hole": "0.00 0.00 0.00 0.00 0.00 0.00 0.01 0.03 0.08 0.18 0.34 0.60 0.94 1.22 1.29 1.16 0.97 0.94 0.97 0.90 0.81 0.74 0.70 0.61 0.54 0.50 0.43 0.38 0.42 0.48 0.47 0.41 0.38 0.33 0.30 0.27 0.25 0.27 0.30 0.32 0.33"}, "peaks_in_eV_(and_Mb)": {"r²SCAN, whole hole": "534.9 (1.30), 536.9 (0.97), 542.7 (0.49)", "r²SCAN, half a hole": "535.2 (1.20), 537.2 (1.15), 542.3 (0.61)", "LAK, whole hole": "534.6 (1.22), 536.7 (0.95), 542.6 (0.47)"}, "edge_eV": {"r²SCAN, whole hole": 532.76, "r²SCAN, half a hole": 532.81, "LAK, whole hole": 532.63}, "mean_energy_eV": {"r²SCAN, whole hole": 538.54, "r²SCAN, half a hole": 538.95, "LAK, whole hole": 538.47}}, {"O": "atom 116", "neighbours_(and_how_many_O_each_metal_has)": "Ga at 1.84 Å (4 O), Ga at 1.86 Å (4 O), In at 2.18 Å (5 O)", "initial-state_shift_in_r²SCAN_eV": 0.31, "cross-section_in_Mb_at_every_0.5_eV_from_528_eV": {"r²SCAN, whole hole": "0.00 0.00 0.00 0.00 0.00 0.00 0.00 0.02 0.07 0.20 0.39 0.71 1.00 1.10 1.10 1.02 0.98 1.01 0.94 0.78 0.69 0.66 0.63 0.57 0.57 0.57 0.55 0.52 0.49 0.46 0.40 0.31 0.28 0.29 0.29 0.30 0.31 0.31 0.31 0.28 0.29"}, "peaks_in_eV_(and_Mb)": {"r²SCAN, whole hole": "534.8 (1.11), 536.5 (1.01), 546.6 (0.32)", "r²SCAN, half a hole": "536.3 (1.20)", "LAK, whole hole": "534.8 (1.07), 546.1 (0.32)"}, "edge_eV": {"r²SCAN, whole hole": 532.66, "r²SCAN, half a hole": 532.74, "LAK, whole hole": 532.6}, "mean_energy_eV": {"r²SCAN, whole hole": 538.56, "r²SCAN, half a hole": 538.97, "LAK, whole hole": 538.54}}, {"O": "atom 96", "neighbours_(and_how_many_O_each_metal_has)": "Ga at 1.83 Å (4 O), Ga at 1.85 Å (4 O), Zn at 1.97 Å (4 O)", "initial-state_shift_in_r²SCAN_eV": 0.4, "cross-section_in_Mb_at_every_0.5_eV_from_528_eV": {"r²SCAN, whole hole": "0.00 0.00 0.00 0.00 0.00 0.00 0.01 0.03 0.08 0.17 0.30 0.50 0.78 1.11 1.34 1.32 1.07 0.86 0.81 0.86 0.88 0.82 0.70 0.58 0.50 0.45 0.39 0.37 0.40 0.39 0.33 0.31 0.34 0.38 0.41 0.39 0.35 0.34 0.37 0.38 0.38"}, "peaks_in_eV_(and_Mb)": {"r²SCAN, whole hole": "535.2 (1.37), 537.9 (0.88), 545.0 (0.41)", "r²SCAN, half a hole": "535.6 (1.40), 537.8 (1.11), 544.6 (0.49)", "LAK, whole hole": "535.1 (1.34), 542.2 (0.39), 545.0 (0.40)"}, "edge_eV": {"r²SCAN, whole hole": 532.85, "r²SCAN, half a hole": 533.01, "LAK, whole hole": 532.79}, "mean_energy_eV": {"r²SCAN, whole hole": 538.75, "r²SCAN, half a hole": 539.18, "LAK, whole hole": 538.7}}, {"O": "atom 92", "neighbours_(and_how_many_O_each_metal_has)": "In at 2.09 Å (4 O), In at 2.16 Å (6 O), In at 2.17 Å (6 O), In at 2.39 Å (6 O)", "initial-state_shift_in_r²SCAN_eV": -0.18, "cross-section_in_Mb_at_every_0.5_eV_from_528_eV": {"r²SCAN, whole hole": "0.00 0.00 0.00 0.00 0.00 0.02 0.08 0.21 0.46 0.75 0.87 0.88 0.83 0.75 0.64 0.57 0.57 0.63 0.74 0.84 0.83 0.81 0.84 0.78 0.64 0.55 0.49 0.41 0.33 0.30 0.30 0.30 0.32 0.35 0.37 0.34 0.30 0.32 0.33 0.32 0.30"}, "peaks_in_eV_(and_Mb)": {"r²SCAN, whole hole": "533.3 (0.89), 537.7 (0.84), 539.0 (0.84), 544.9 (0.37)", "r²SCAN, half a hole": "534.1 (0.91), 538.8 (1.10), 544.6 (0.44)", "LAK, whole hole": "533.4 (0.83), 537.6 (0.81), 544.9 (0.36)"}, "edge_eV": {"r²SCAN, whole hole": 531.61, "r²SCAN, half a hole": 531.44, "LAK, whole hole": 531.58}, "mean_energy_eV": {"r²SCAN, whole hole": 538.33, "r²SCAN, half a hole": 538.52, "LAK, whole hole": 538.34}}, {"O": "atom 158", "neighbours_(and_how_many_O_each_metal_has)": "Zn at 1.88 Å (4 O), Ga at 1.93 Å (5 O), Zn at 1.93 Å (4 O)", "initial-state_shift_in_r²SCAN_eV": -0.35, "cross-section_in_Mb_at_every_0.5_eV_from_528_eV": {"r²SCAN, whole hole": "0.00 0.00 0.00 0.00 0.00 0.01 0.04 0.11 0.25 0.47 0.68 0.90 1.13 1.07 0.83 0.64 0.52 0.48 0.48 0.53 0.59 0.67 0.71 0.65 0.63 0.66 0.67 0.63 0.57 0.55 0.50 0.45 0.43 0.45 0.49 0.51 0.48 0.45 0.44 0.42 0.40"}, "peaks_in_eV_(and_Mb)": {"r²SCAN, whole hole": "534.1 (1.15), 538.9 (0.71), 540.8 (0.67), 545.5 (0.51)", "r²SCAN, half a hole": "534.5 (1.15), 540.8 (0.82), 545.3 (0.62)", "LAK, whole hole": "534.0 (1.12), 538.8 (0.69), 540.9 (0.64), 545.4 (0.50)"}, "edge_eV": {"r²SCAN, whole hole": 532.0, "r²SCAN, half a hole": 531.85, "LAK, whole hole": 531.9}, "mean_energy_eV": {"r²SCAN, whole hole": 539.15, "r²SCAN, half a hole": 539.39, "LAK, whole hole": 539.11}}, {"O": "atom 91", "neighbours_(and_how_many_O_each_metal_has)": "Ga at 1.86 Å (4 O), Ga at 1.88 Å (4 O), Ga at 1.88 Å (4 O)", "initial-state_shift_in_r²SCAN_eV": 0.71, "cross-section_in_Mb_at_every_0.5_eV_from_528_eV": {"r²SCAN, whole hole": "0.00 0.00 0.00 0.00 0.00 0.00 0.00 0.00 0.01 0.04 0.12 0.25 0.52 0.90 1.29 1.50 1.28 0.97 1.04 1.20 1.15 1.03 0.90 0.72 0.53 0.42 0.37 0.34 0.32 0.30 0.29 0.27 0.29 0.32 0.34 0.35 0.33 0.33 0.33 0.32 0.32"}, "peaks_in_eV_(and_Mb)": {"r²SCAN, whole hole": "535.5 (1.50), 537.6 (1.20)", "r²SCAN, half a hole": "535.6 (1.15), 537.7 (1.58), 544.8 (0.41)", "LAK, whole hole": "535.4 (1.48), 537.5 (1.17)"}, "edge_eV": {"r²SCAN, whole hole": 533.5, "r²SCAN, half a hole": 533.64, "LAK, whole hole": 533.47}, "mean_energy_eV": {"r²SCAN, whole hole": 538.75, "r²SCAN, half a hole": 539.28, "LAK, whole hole": 538.72}}, {"O": "atom 83", "neighbours_(and_how_many_O_each_metal_has)": "Zn at 1.87 Å (4 O), Ga at 1.90 Å (5 O), In at 2.12 Å (6 O)", "initial-state_shift_in_r²SCAN_eV": -0.52, "cross-section_in_Mb_at_every_0.5_eV_from_528_eV": {"r²SCAN, whole hole": "0.00 0.00 0.00 0.00 0.01 0.03 0.08 0.17 0.30 0.51 0.85 1.06 1.06 0.92 0.69 0.56 0.57 0.65 0.73 0.74 0.69 0.65 0.61 0.53 0.50 0.51 0.51 0.50 0.50 0.49 0.45 0.40 0.37 0.34 0.31 0.34 0.43 0.50 0.51 0.47 0.43"}, "peaks_in_eV_(and_Mb)": {"r²SCAN, whole hole": "533.7 (1.07), 537.3 (0.74), 546.8 (0.51)", "r²SCAN, half a hole": "534.1 (1.13), 537.1 (0.85), 542.0 (0.65), 546.5 (0.58)", "LAK, whole hole": "533.5 (1.04), 537.4 (0.73), 542.2 (0.50), 546.6 (0.50)"}, "edge_eV": {"r²SCAN, whole hole": 531.8, "r²SCAN, half a hole": 531.84, "LAK, whole hole": 531.77}, "mean_energy_eV": {"r²SCAN, whole hole": 538.77, "r²SCAN, half a hole": 538.96, "LAK, whole hole": 538.73}}], "mean_spectrum_of_those_atoms": {"cross-section_in_Mb_at_every_0.5_eV_from_528_eV": {"r²SCAN, whole hole": "0.00 0.00 0.00 0.00 0.00 0.01 0.03 0.08 0.19 0.35 0.54 0.74 0.92 1.01 1.01 0.96 0.85 0.80 0.81 0.82 0.79 0.77 0.72 0.63 0.56 0.51 0.48 0.44 0.42 0.42 0.39 0.35 0.34 0.35 0.36 0.36 0.35 0.36 0.37 0.36 0.35", "r²SCAN, half a hole": "0.00 0.00 0.00 0.00 0.01 0.02 0.06 0.12 0.22 0.34 0.47 0.63 0.78 0.90 0.98 0.99 0.95 0.93 0.97 1.00 1.01 1.00 0.94 0.83 0.75 0.69 0.62 0.58 0.56 0.53 0.47 0.44 0.43 0.43 0.43 0.41 0.42 0.42 0.41 0.40 0.39", "LAK, whole hole": "0.00 0.00 0.00 0.00 0.00 0.01 0.03 0.09 0.20 0.36 0.55 0.75 0.92 0.99 0.98 0.92 0.82 0.77 0.78 0.79 0.76 0.74 0.69 0.60 0.53 0.49 0.46 0.43 0.41 0.40 0.38 0.34 0.34 0.35 0.35 0.35 0.34 0.35 0.36 0.35 0.34"}, "peaks_in_eV_(and_Mb)": {"r²SCAN, whole hole": "534.7 (1.02)", "r²SCAN, half a hole": "535.3 (0.99), 538.1 (1.01)", "LAK, whole hole": "534.6 (0.99)"}, "edge_eV": {"r²SCAN, whole hole": 532.21, "r²SCAN, half a hole": 532.14, "LAK, whole hole": 532.17}, "mean_energy_eV": {"r²SCAN, whole hole": 538.66, "r²SCAN, half a hole": 538.99, "LAK, whole hole": 538.62}}, "run_times": ["r²SCAN ground state, with core levels and field gradients, in VASP (168 atoms): 847 s on 16 vCPUs (AMD EPYC).", "r²SCAN single point with a core hole, and its absorption at that density, in VASP, 8 runs (168 atoms): 1,735 to 2,630 s each on 16 vCPUs (AMD EPYC, Intel Xeon).", "r²SCAN single point with half a core hole, and its absorption at that density, in VASP, 8 runs (168 atoms): 1,390 to 3,080 s each on 16 vCPUs (AMD EPYC, Intel Xeon).", "LAK single point with a core hole, and its absorption at that density, in VASP, 8 runs (168 atoms): 1,495 to 3,695 s each on 16 vCPUs (AMD EPYC, Intel Xeon).", "LAK ground state, with core levels and field gradients, in VASP (168 atoms): 971 s on 16 vCPUs (AMD EPYC)."]}